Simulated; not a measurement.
{"formula": "Zn2Ti3O8", "space_group": "C2/m", "property": "electric field gradients and quadrupole couplings", "method": {"name": "r²SCAN", "program": "dft", "known_error": "In our tests on 74 crystals, 83 quadrupole couplings of various elements lay typically 10% from the measured ones, and within 25% four times in five, though small ones can be far off."}, "notes": ["The gradients are for atoms at rest. Vzz is the tensor's principal value of largest size. A coupling is the size of eQVzz/h, for the isotope's tabulated quadrupole moment Q (Stone, IAEA, INDC(NDS)-0833, 2021). A site's number counts its element's sites in the structure's order.", "The remaining notes are on the crystal's structure and ground state.", "The gap in r²SCAN is typically 20 to 30% too narrow, by our tests."], "caution": "Some of these results are doubtful; see the notes after them.", "values": {"sites": {"Zn": {"Vzz_1e21_V_per_m2": 3.75, "asymmetry": 0.2, "Vzz_axis": "towards a neighbouring O", "isotope": "67Zn", "quadrupole_coupling_size_MHz": 11.1, "highest_NQR_line_MHz": 3.29}, "Ti1": {"Vzz_1e21_V_per_m2": 4.3, "asymmetry": 0.34, "isotope": "49Ti", "quadrupole_coupling_size_MHz": 25.7, "highest_NQR_line_MHz": 5.44}, "Ti2": {"Vzz_1e21_V_per_m2": -4.67, "asymmetry": 0.6, "isotope": "49Ti", "quadrupole_coupling_size_MHz": 27.9, "highest_NQR_line_MHz": 5.74}, "O1": {"Vzz_1e21_V_per_m2": 2.99, "asymmetry": 0.54, "isotope": "17O", "quadrupole_coupling_size_MHz": 1.85, "highest_NQR_line_MHz": 0.528}, "O2": {"Vzz_1e21_V_per_m2": 3.45, "asymmetry": 0.85, "isotope": "17O", "quadrupole_coupling_size_MHz": 2.14, "highest_NQR_line_MHz": 0.58}, "O3": {"Vzz_1e21_V_per_m2": 4.37, "asymmetry": 0.51, "isotope": "17O", "quadrupole_coupling_size_MHz": 2.7, "highest_NQR_line_MHz": 0.775}}}, "structure": {"cell": {"a": 10.193, "b": 5.997, "c": 5.074, "beta": 111.5}, "sites": [["Zn", "4i", 0.3157, 0, 0.846], ["Ti", "2a", 0, 0, 0], ["Ti", "4h", 0, 0.2661, 0.5], ["O", "4i", 0.1112, 0, 0.7495], ["O", "4i", 0.3898, 0, 0.2744], ["O", "8j", 0.1062, 0.2319, 0.2573]], "relaxed_in": "r²SCAN", "starting_structure": "a calculated one from the Alexandria database"}, "ground_state": {"method": "r²SCAN", "program": "dft", "energy_above_hull_meV_per_atom": 47, "magnetic_order": "none"}, "notes_on_the_results": {"notes": ["Where the asymmetry is near 1, Vzz's sign and axis say little.", "The remaining notes are on the crystal's structure and ground state.", "The crystal lies 47 meV per atom above another structure of this formula, one from the Materials Project in space group P4_332."]}, "run_times": {"this_property": ["r²SCAN single point with electric field gradients (13 atoms, 288 k-points): 14 s on 4 vCPUs (AMD EPYC)."]}}